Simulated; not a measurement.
{"formula": "YSF", "space_group": "P6_3/mmc", "property": "relaxed structure and formation energy", "method": {"name": "r²SCAN", "program": "dft", "known_error": "On oxides and halides in our tests, it missed measured formation enthalpies by 0.07 eV per atom and volumes by 1% on average. Its competing phases and elements may have used any of our builds. Put on one zero, their energies agreed within 0.13 meV per atom in nine of ten, but about one magnetic run in fifty ended in another state."}, "notes": ["A learned potential took the relaxation's first steps, and DFT finished it. No distortion of lower symmetry was looked for, except any that an order of spins or orbitals brings, so the crystal may be unstable against one.", "The hull is built from a list of measured and predicted phases of these elements, in the same method. Most of those were relaxed by a learned potential and then loosely by DFT, which in a few left the potential's cell as it was.", "In our tests the cohesive energies of 22 transition metals missed by 0.4 eV per atom on average, and a compound carries its elements' errors in proportion.", "A label such as Y1 counts that element's sites, in the structure's order.", "A real form can lie above another if it is made at high pressure or temperature. DFT can also misrank two forms, as r²SCAN puts rutile above anatase, and hcp Co above bcc.", "The gap in r²SCAN is typically 20 to 30% too narrow, by our tests."], "structure": {"cell": {"a": 4.039, "c": 16.784}, "sites": [["Y", "2a", 0, 0, 0], ["Y", "2c", "1/3", "2/3", 0.25], ["S", "4f", "1/3", "2/3", 0.0861], ["F", "2b", 0, 0, 0.25], ["F", "2d", "1/3", "2/3", 0.75]], "relaxed_in": "r²SCAN", "before_relaxation": {"source": "a measured one from the Crystallography Open Database", "space_group": "P6_3/mmc", "cell": {"a": 4.051, "c": 16.67}, "sites": [["Y", "2a", 0, 0, 0], ["Y", "2c", "1/3", "2/3", 0.25], ["S", "4f", "1/3", "2/3", 0.0852], ["F", "2b", 0, 0, 0.25], ["F", "2d", "1/3", "2/3", 0.75]]}}, "values": {"formation_energy_eV_per_atom": -3.309, "energy_above_hull_meV_per_atom": 40, "cohesive_energy_eV_per_atom": 5.96, "band_gap_eV": 2.97, "gap_is_direct": false, "least_direct_gap_eV": 3.69, "density_g_per_cm3": 3.92, "volume_Å3_per_atom": 19.76, "magnetic_order": "none", "dimensions_of_bonding": 3, "is_polar": false, "nearest_neighbours_Å": {"Y–F": 2.33, "Y–S": 2.74}, "neighbours": {"Y1": "6 S at 2.74 Å [YS₆ octahedron, angles 85 to 95°]", "Y2": "6 F at 2.33 Å and 2 S at 2.75 Å [YF₆S₂ hexagonal bipyramid]", "S": "4 Y (3 at 2.74 and 1 at 2.75 Å)", "F1": "3 Y at 2.33 Å", "F2": "3 Y at 2.33 Å"}, "lowest_mixture_of_other_formulas": [{"formula": "Y2S3", "space_group": "Ia-3", "share_of_atoms": 0.556, "formation_energy_eV_per_atom": -2.408, "structure_is_by_analogy": true}, {"formula": "YF3", "space_group": "Pnma", "share_of_atoms": 0.444, "formation_energy_eV_per_atom": -4.486, "structure_is_from": "the Materials Project"}], "energy_above_that_mixture_meV_per_atom": 23}, "measured": ["Measured at an unlisted temperature: a = 4.051 Å and c = 16.670 Å (Schleid, Zeitschrift für anorganische und allgemeine Chemie 625, 1700, 1999; COD 1521891). The relaxed volume is 0.1% larger. In the measured cell, the relaxed fractional coordinates put every atom within 0.02 Å of its measured place.", "Measured: density 3.97 g/cm³ (hexagonal β, X-ray density).", "Measured: density 3.93 g/cm³ (hexagonal β, 293 K, directly measured, not X-ray, direct density measurement).", "Measured: volume 19.88 Å³/atom (diffraction).", "Measured: volume 19.75 Å³/atom (diffraction)."], "notes_on_the_results": {"notes": ["Through its 6 S, Y1 shares edges with 6 Y, and corners with 6 Y (Y–S–Y 122°). Through its 2 S and 6 F, Y2 shares edges with 6 Y, and corners with 6 Y.", "The formation energy is relative to hcp Y (ferromagnetic in r²SCAN, unlike the real metal; the moments lower that metal by about 40 meV per Y atom), orthorhombic S₈ and F₂ molecules.", "The crystal lies 40 meV per atom above another structure of this formula, one from the Materials Project in space group P4/nmm. That structure has a formation energy of −3.349 eV per atom and 16.2 Å³ per atom, and is listed with 6 atoms in its primitive cell. On its own mesh of k-points, that structure's gap is 1.8 eV in r²SCAN. The Materials Project or the COD lists a sample in that space group.", "The Y₂S₃ in the mixture lies 9 meV per atom below a measured form, which is in space group P2_1/m (COD 4030479).", "The relaxed crystal is itself among the listed phases, one from the Materials Project, and the Materials Project or the COD lists a sample in its space group.", "No moments survive from a start with parallel spins.", "The band gap is indirect, from Γ to M. The least direct gap lies at M."]}, "run_times": {"relaxation_and_ground_state": ["r²SCAN single point, 2 runs (12 atoms): 9 s (243 k-points) and 13 s (72 k-points, spin-polarised) on 4 vCPUs (AMD EPYC).", "r²SCAN relaxation (12 atoms, 72 k-points, 4 steps): 10 s on 4 vCPUs (AMD EPYC).", "r²SCAN single point with band energies, 2 runs (12 atoms, 72 k-points): 8 s (bands at 8 k-points) and 12 s (bands at 47 k-points) on 4 vCPUs (AMD EPYC).", "Together these used 3.5 vCPU-minutes."]}}